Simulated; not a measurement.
{"formula": "Mg4CuAg", "space_group": "I422", "property": "relaxed structure and formation energy", "method": {"name": "r²SCAN", "program": "dft", "known_error": "On alloys and other crystals with few anions or none in our tests, it missed measured formation enthalpies by 0.05 eV per atom and volumes by 1.5% on average. Its competing phases and elements may have used any of our builds. Put on one zero, their energies agreed within 0.13 meV per atom in nine of ten, but about one magnetic run in fifty ended in another state."}, "notes": ["A learned potential took the relaxation's first steps, and DFT finished it. No distortion of lower symmetry was looked for, except any that an order of spins or orbitals brings, so the crystal may be unstable against one.", "The hull is built from a list of measured and predicted phases of these elements, in the same method. Most of those were relaxed by a learned potential and then loosely by DFT, which in a few left the potential's cell as it was.", "In our tests the cohesive energies of 22 transition metals missed by 0.4 eV per atom on average, and a compound carries its elements' errors in proportion.", "The states at the Fermi level are averaged over about 0.1 eV.", "The formation energy is relative to hcp Mg, fcc Cu and fcc Ag.", "Our list of phases has no other structure of this formula, so none was compared."], "structure": {"cell": {"a": 6.508, "c": 5.418}, "sites": [["Mg", "8j", 0.3323, 0.8323, 0.25], ["Cu", "2a", 0, 0, 0], ["Ag", "2b", 0, 0, 0.5]], "relaxed_in": "r²SCAN", "before_relaxation": {"source": "a calculated one from the Alexandria database", "space_group": "I422", "cell": {"a": 6.613, "c": 5.386}, "sites": [["Mg", "8j", 0.3339, 0.8339, 0.25], ["Cu", "2a", 0, 0, 0], ["Ag", "2b", 0, 0, 0.5]]}}, "values": {"formation_energy_eV_per_atom": -0.1, "energy_above_hull_meV_per_atom": 28, "cohesive_energy_eV_per_atom": 2.37, "band_gap_eV": 0.0, "states_at_fermi_level_per_eV_per_atom": 0.31, "unenhanced_sommerfeld_coefficient_mJ_per_K2_per_mol_of_atoms": 0.74, "density_g_per_cm3": 3.89, "volume_Å3_per_atom": 19.12, "magnetic_order": "none", "dimensions_of_bonding": 3, "is_polar": false, "nearest_neighbours_Å": {"Cu–Ag": 2.71, "Mg–Cu": 2.78}, "neighbours": {"Mg": "2 Cu at 2.78 Å, 2 Ag at 2.78 Å and 11 Mg at 3.09 to 3.48 Å", "Cu": "2 Ag at 2.71 Å and 8 Mg at 2.78 Å", "Ag": "2 Cu at 2.71 Å and 8 Mg at 2.78 Å"}, "lowest_mixture_of_other_formulas": [{"formula": "Mg2Ag", "space_group": "Fd-3m", "share_of_atoms": 0.5, "formation_energy_eV_per_atom": -0.16, "structure_is_from": "Alexandria"}, {"formula": "Mg2Cu", "space_group": "Fddd", "share_of_atoms": 0.5, "formation_energy_eV_per_atom": -0.095, "structure_is_from": "the Materials Project"}], "energy_above_that_mixture_meV_per_atom": 28}, "notes_on_the_results": {"notes": ["No lower state came from starting with parallel spins."]}, "run_times": {"relaxation_and_ground_state": ["The learned potential PET-MAD, first guess at the structure, which DFT may not use (6 atoms): 12 s on 4 vCPUs (AMD EPYC).", "r²SCAN single point, 5 runs (6 atoms): from 6 s (7×7×7 k-mesh, light settings) to 13 s (9×9×9 k-mesh) on 4 vCPUs (AMD EPYC), summing to 52 s.", "r²SCAN relaxation (6 atoms, 7×7×7 k-mesh, 4 steps): 11 s on 4 vCPUs (AMD EPYC).", "r²SCAN relaxation (6 atoms, 9×9×9 k-mesh, 6 steps): 11 s on 16 vCPUs (AMD EPYC).", "r²SCAN single point with band energies (6 atoms, 360 k-points, bands at 163 k-points): 20 s on 4 vCPUs (AMD EPYC).", "Together these used 9.3 vCPU-minutes."]}}